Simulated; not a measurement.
{"material": "amorphous SiO₂/largely crystalline HfO₂ with an oxide layer of 75% Sn and 25% Ce", "family": "dipole layers between amorphous silica and largely crystalline hafnia", "design": {"dopant": "Sn", "codopant": "Ce", "share": 25}, "added_cations_1e14_per_cm2": {"Ce": 1.81, "Sn": 5.44}, "method": "Learned potentials made this structure. NEP89 quenched the two films, and PET-MAD relaxed them, and then, with every mass set to 25 u, melted the middle of the stack at 5000 K, held it at 3200 K for 4.5 ps, cooled it to 1400 K in 9 ps and then to 100 K, and relaxed it. r²SCAN at 500 eV (PAW, Γ point, dipole correction) then relaxed it for up to 12 steps, towards 0.12 eV/Å. Atoms tagged 0 stayed where the potentials put them, and those tagged 2 moved as one body. The undoped stacks' and crystalline oxides' values were calculated beforehand in the DFT code, with the same PAW files. A threshold shift is the vacuum step of a blank, which is the same stack with a layer of HfO₂, less this stack's.", "check_against_measurements": "This method missed its check: for six elements, differences between mean shifts were 0.32 V off, where 0.25 was allowed and predicting no change gives 0.44. That supports a large change's direction, and not its size. The other quantities are unchecked. No measured shift was compared for Ce. No measured shift was compared for Sn.", "limits": "There is no silicon channel, gate metal or fixed charge, and the layer was put at the interface by hand. The potentials have no explicit long-range electrostatics. PET-MAD's energies favour large dipoles more than r²SCAN's do, so it probably exaggerates differences between layers. The slab's free faces can set its gap. The melt's height is fixed by an assumed volume for each oxide, which the added thickness mostly repeats.", "note": "This is one small glass. Its step scatters from glass to glass by 0.6 to 1.2 V, depending on the layer, so only the mean of many is a prediction. A state's shares are as the DFT code divides it among the atoms, and another division would give other shares.", "zero_of_the_shifts": "The blank only adds HfO₂ to HfO₂, which should shift nothing, yet its vacuum step lies 0.26 ± 0.05 V from that of the stack with no layer, for an unknown cause. So the zero of these shifts is unsure by about that much, and those from the blank were mostly more negative than the measured ones. This layer's mean shift is negative from the blank and positive from the stack with no layer, so the calculation doesn't show which way it moves a threshold.", "threshold_shift_of_all_cells_V": {"mean": -0.17, "standard_error": 0.061, "cells": 120, "mean_from_the_stack_with_no_layer": 0.108}, "r2SCAN": {"vacuum_step_hafnia_less_silica_eV": -0.724, "slab_gap_eV": 1.732, "highest_filled_state_shares": {"Si": 0.0, "O": 0.95, "Hf": 0.04, "Ce": 0.0, "Sn": 0.0}, "lowest_empty_state_shares": {"Si": 0.0, "O": 0.04, "Hf": 0.0, "Ce": 0.96, "Sn": 0.0}, "threshold_shift_V": -1.297, "largest_force_left_eV_per_angstrom": 0.11, "dopants": {"Ce": {"effective_coordination_number": 4.51, "oxygen_bond_angstrom": 2.205, "share_of_its_oxygens_on_Si": 0.0, "share_of_its_oxygens_on_Hf": 0.55}, "Sn": {"effective_coordination_number": 4.61, "oxygen_bond_angstrom": 2.022, "share_of_its_oxygens_on_Si": 0.3, "share_of_its_oxygens_on_Hf": 0.39}}, "Si_O_Si_bridges": 45, "oxygens_on_one_Si": 6, "O_O_bonds": 0}, "structure_from_the_learned_potentials": {"cell_angstrom": [10.5, 10.5, 29.0], "elements": "Si O O Si O O Si O O O O O O O O O O O Si Si O Si O O O O Si Si O O Si O O Si Si O Si O Si Si O O O O Si Si O O O O O O O Si Si O O O Si Si Si O O Si O O O Si O O O Si O Hf Hf O Hf O O O Hf O O Hf O O O O O O Hf Hf Hf O O O O Hf O Hf Hf O O Hf Hf O O Hf O Hf Hf O Hf O Hf O Hf O O O O O Hf O O Hf O O O Hf O O O O O O O O O O O Hf O Hf O O O O Ce O Sn Sn O Sn O O Sn O O O O O O Ce Sn O Sn O", "tags": "110110010111001001101111011001000100010100000111100100100011011010001010111222122112212221121211222211121221122221121111221122121121211221221112111111111111111111111111", "positions_angstrom": [[3.908, 9.875, 11.39], [3.588, 6.652, 9.696], [6.627, 9.704, 5.288], [8.922, 1.916, 11.722], [4.108, 8.938, 14.571], [6.718, 4.893, 7.482], [4.509, 2.993, 8.195], [5.894, 2.943, 9.053], [7.6, 8.615, 7.58], [9.518, 1.072, 12.978], [6.278, 5.389, 12.016], [7.304, 9.505, 9.867], [5.556, 5.339, 5.145], [1.045, 4.351, 5.805], [4.028, 9.864, 9.77], [8.348, 3.036, 8.145], [1.243, 9.675, 5.419], [7.702, 4.728, 9.986], [1.435, 4.644, 12.063], [0.204, 8.68, 6.195], [3.13, 8.476, 11.674], [6.954, 10.134, 11.297], [3.15, 0.658, 12.027], [9.116, 7.423, 9.104], [4.457, 6.346, 7.264], [8.26, 3.314, 12.2], [2.557, 7.215, 10.809], [7.862, 9.688, 6.365], [9.864, 2.401, 6.108], [0.771, 4.336, 10.595], [4.021, 10.445, 8.304], [7.293, 3.114, 5.697], [2.915, 6.08, 5.171], [0.78, 2.903, 9.801], [3.371, 5.82, 8.327], [4.822, 3.277, 6.615], [7.117, 3.914, 8.725], [9.984, 9.008, 10.785], [1.555, 5.878, 6.061], [7.331, 6.008, 10.946], [3.652, 4.265, 8.744], [3.831, 10.454, 5.184], [1.917, 5.953, 7.642], [3.85, 1.557, 8.394], [6.113, 4.17, 6.143], [3.144, 2.236, 11.552], [6.677, 7.049, 9.849], [7.376, 4.112, 16.383], [7.492, 1.161, 11.257], [1.891, 1.73, 6.037], [5.171, 9.845, 7.323], [2.149, 2.155, 10.254], [8.015, 0.734, 6.853], [0.844, 2.901, 6.542], [9.173, 8.336, 12.06], [9.223, 9.119, 5.687], [2.683, 10.059, 7.469], [0.941, 3.118, 8.155], [10.468, 8.293, 9.324], [7.626, 8.119, 9.081], [2.395, 0.167, 5.982], [2.194, 6.082, 11.902], [8.544, 6.854, 11.715], [8.362, 2.306, 6.674], [1.292, 7.588, 9.866], [4.749, 7.971, 5.265], [0.517, 7.113, 5.804], [4.431, 6.442, 5.65], [5.461, 9.959, 11.846], [0.293, 8.938, 7.802], [9.992, 2.084, 10.47], [5.069, 9.499, 5.724], [8.143, 2.054, 18.023], [6.782, 2.165, 19.745], [9.238, 0.27, 18.416], [3.807, 9.075, 22.036], [4.924, 7.326, 22.325], [6.289, 0.323, 23.797], [10.425, 7.322, 20.218], [3.805, 5.58, 22.036], [4.922, 0.325, 22.322], [4.737, 4.01, 16.437], [7.779, 3.949, 19.687], [7.588, 9.069, 23.426], [3.807, 2.077, 22.034], [1.655, 10.412, 15.611], [9.057, 5.572, 22.037], [6.333, 2.069, 21.839], [8.732, 0.319, 23.848], [2.839, 9.068, 18.048], [9.225, 7.401, 18.609], [2.339, 9.073, 23.429], [1.271, 5.462, 19.685], [3.483, 3.827, 23.849], [5.441, 2.132, 18.269], [5.243, 3.848, 20.185], [8.732, 3.818, 23.846], [4.922, 3.828, 22.322], [8.736, 7.321, 23.854], [7.584, 2.068, 23.423], [4.02, 0.33, 18.437], [2.924, 2.079, 18.163], [2.513, 3.784, 19.989], [2.336, 2.075, 23.425], [3.903, 7.288, 18.549], [1.04, 3.826, 23.798], [9.058, 9.069, 22.036], [1.376, 9.086, 19.699], [7.856, 9.316, 12.391], [10.176, 7.321, 22.328], [10.172, 3.82, 22.323], [1.087, 9.064, 21.845], [7.587, 5.57, 23.426], [10.402, 0.299, 20.155], [6.645, 9.114, 19.722], [3.488, 7.328, 23.855], [1.393, 2.077, 19.721], [6.779, 7.276, 15.648], [1.42, 6.525, 15.524], [5.207, 0.258, 20.116], [6.335, 9.067, 21.841], [6.295, 7.321, 23.799], [3.979, 3.83, 18.502], [5.321, 5.643, 18.333], [6.29, 3.824, 23.797], [2.336, 5.576, 23.428], [7.762, 0.369, 19.907], [1.083, 2.069, 21.841], [8.056, 9.08, 18.146], [8.868, 4.102, 17.827], [6.334, 5.571, 21.84], [0.05, 9.004, 18.168], [1.084, 5.569, 21.843], [4.833, 0.335, 16.488], [2.777, 5.507, 18.225], [3.482, 0.327, 23.847], [9.056, 2.068, 22.033], [2.482, 0.292, 19.913], [1.045, 7.32, 23.804], [1.041, 0.325, 23.798], [9.512, 0.581, 15.96], [6.68, 5.666, 19.81], [5.201, 7.368, 20.197], [10.172, 0.32, 22.323], [0.415, 4.739, 13.298], [7.861, 5.934, 18.022], [4.24, 7.224, 16.501], [7.779, 7.392, 20.084], [2.378, 8.477, 15.522], [2.389, 7.32, 19.924], [8.845, 10.201, 14.29], [0.99, 4.664, 15.198], [10.348, 5.647, 18.193], [0.762, 1.642, 16.062], [2.013, 2.966, 15.305], [0.352, 1.589, 18.019], [5.967, 5.644, 16.397], [10.145, 3.611, 16.262], [2.474, 3.425, 12.44], [7.042, 10.237, 15.125], [5.403, 8.947, 18.122], [9.881, 8.603, 13.515], [0.005, 3.728, 20.075], [6.134, 2.138, 16.056], [6.277, 3.408, 12.29], [6.02, 2.672, 14.071], [5.624, 8.93, 15.916], [4.7, 2.657, 11.363]]}, "structure_after_r2SCAN": {"cell_angstrom": [10.5, 10.5, 29.0], "elements": "Si O O Si O O Si O O O O O O O O O O O Si Si O Si O O O O Si Si O O Si O O Si Si O Si O Si Si O O O O Si Si O O O O O O O Si Si O O O Si Si Si O O Si O O O Si O O O Si O Hf Hf O Hf O O O Hf O O Hf O O O O O O Hf Hf Hf O O O O Hf O Hf Hf O O Hf Hf O O Hf O Hf Hf O Hf O Hf O Hf O O O O O Hf O O Hf O O O Hf O O O O O O O O O O O Hf O Hf O O O O Ce O Sn Sn O Sn O O Sn O O O O O O Ce Sn O Sn O", "tags": "110110010111001001101111011001000100010100000111100100100011011010001010111222122112212221121211222211121221122221121111221122121121211221221112111111111111111111111111", "positions_angstrom": [[3.954, 9.866, 11.386], [3.62, 6.677, 9.67], [6.627, 9.704, 5.288], [8.958, 1.926, 11.647], [4.394, 8.925, 14.244], [6.718, 4.893, 7.482], [4.509, 2.993, 8.195], [5.904, 2.935, 9.036], [7.6, 8.615, 7.58], [9.617, 1.093, 12.869], [6.284, 5.358, 11.991], [7.368, 9.49, 9.85], [5.556, 5.339, 5.145], [1.045, 4.351, 5.805], [4.037, 9.855, 9.762], [8.348, 3.036, 8.145], [1.243, 9.675, 5.419], [7.705, 4.732, 9.971], [1.492, 4.634, 12.025], [0.204, 8.68, 6.195], [3.146, 8.477, 11.658], [7.013, 10.124, 11.272], [3.198, 0.648, 12.024], [9.136, 7.377, 9.064], [4.457, 6.346, 7.264], [8.292, 3.32, 12.12], [2.586, 7.215, 10.788], [7.862, 9.688, 6.365], [9.864, 2.401, 6.108], [0.808, 4.323, 10.571], [4.021, 10.445, 8.304], [7.293, 3.114, 5.697], [2.915, 6.08, 5.171], [0.797, 2.892, 9.782], [3.371, 5.82, 8.327], [4.822, 3.277, 6.615], [7.117, 3.914, 8.725], [9.994, 8.999, 10.72], [1.555, 5.878, 6.061], [7.335, 6.008, 10.939], [3.652, 4.265, 8.744], [3.831, 10.454, 5.184], [1.917, 5.953, 7.642], [3.85, 1.557, 8.394], [6.113, 4.17, 6.143], [3.163, 2.209, 11.506], [6.687, 7.048, 9.841], [7.607, 4.082, 16.04], [7.527, 1.158, 11.211], [1.891, 1.73, 6.037], [5.171, 9.845, 7.323], [2.134, 2.097, 10.239], [8.015, 0.734, 6.853], [0.844, 2.901, 6.542], [9.216, 8.308, 12.003], [9.223, 9.119, 5.687], [2.683, 10.059, 7.469], [0.941, 3.118, 8.155], [10.483, 8.257, 9.298], [7.654, 8.098, 9.069], [2.395, 0.167, 5.982], [2.278, 6.055, 11.86], [8.565, 6.838, 11.681], [8.362, 2.306, 6.674], [1.299, 7.551, 9.863], [4.749, 7.971, 5.265], [0.517, 7.113, 5.804], [4.431, 6.442, 5.65], [5.517, 9.947, 11.792], [0.293, 8.938, 7.802], [9.988, 2.085, 10.378], [5.069, 9.499, 5.724], [8.391, 2.029, 17.685], [7.078, 2.133, 19.412], [9.534, 0.244, 18.075], [4.135, 9.031, 21.693], [5.252, 7.283, 21.982], [6.618, 0.28, 23.454], [10.735, 7.27, 19.848], [4.134, 5.537, 21.693], [5.25, 0.282, 21.979], [5.01, 3.978, 16.125], [8.072, 3.934, 19.34], [7.916, 9.026, 23.082], [4.135, 2.034, 21.691], [1.923, 10.535, 15.221], [9.386, 5.529, 21.694], [6.662, 2.026, 21.496], [9.06, 0.276, 23.504], [3.118, 9.033, 17.707], [9.525, 7.369, 18.246], [2.667, 9.03, 23.086], [1.558, 5.427, 19.343], [3.811, 3.784, 23.506], [5.701, 2.073, 17.956], [5.551, 3.814, 19.831], [9.06, 3.774, 23.503], [5.25, 3.785, 21.979], [9.065, 7.278, 23.51], [7.912, 2.025, 23.08], [4.295, 0.308, 18.135], [3.202, 2.044, 17.833], [2.819, 3.766, 19.65], [2.665, 2.032, 23.082], [4.191, 7.245, 18.226], [1.369, 3.782, 23.455], [9.387, 9.026, 21.693], [1.664, 9.051, 19.362], [7.935, 9.315, 12.353], [10.504, 7.278, 21.985], [10.5, 3.777, 21.98], [1.416, 9.021, 21.502], [7.915, 5.527, 23.082], [10.715, 0.243, 19.815], [6.961, 9.082, 19.384], [3.816, 7.284, 23.512], [1.702, 2.054, 19.411], [7.026, 7.254, 15.269], [1.555, 6.668, 15.325], [5.522, 0.207, 19.779], [6.663, 9.024, 21.498], [6.623, 7.278, 23.456], [4.263, 3.8, 18.164], [5.602, 5.615, 17.992], [6.619, 3.781, 23.454], [2.664, 5.533, 23.085], [8.066, 0.34, 19.563], [1.412, 2.026, 21.498], [8.353, 9.05, 17.8], [9.091, 4.072, 17.487], [6.663, 5.528, 21.497], [0.352, 8.966, 17.816], [1.413, 5.526, 21.5], [5.026, 0.275, 16.182], [3.043, 5.475, 17.869], [3.811, 0.284, 23.504], [9.384, 2.025, 21.69], [2.786, 0.252, 19.587], [1.373, 7.277, 23.461], [1.369, 0.282, 23.455], [9.834, 0.559, 15.787], [6.973, 5.652, 19.47], [5.511, 7.323, 19.852], [10.501, 0.276, 21.98], [0.494, 4.769, 13.265], [8.126, 5.928, 17.65], [4.515, 7.185, 16.163], [8.098, 7.358, 19.733], [2.662, 8.56, 15.264], [2.698, 7.286, 19.591], [9.085, 10.196, 14.186], [1.202, 4.785, 15.124], [10.629, 5.58, 17.82], [1.078, 1.721, 15.804], [2.326, 3.159, 15.236], [0.633, 1.6, 17.736], [6.228, 5.625, 16.049], [10.345, 3.537, 15.936], [2.511, 3.403, 12.391], [7.292, 10.25, 14.995], [5.703, 8.885, 17.786], [10.001, 8.56, 13.41], [0.314, 3.7, 19.756], [6.377, 2.072, 15.795], [6.305, 3.364, 12.124], [6.047, 2.497, 13.817], [5.874, 8.889, 15.631], [4.697, 2.646, 11.232]]}, "run_times": ["melt and quench of 2 cells with the learned potential PET-MAD, 64 runs (168 atoms): 2,030 to 7,468 s each on 4 vCPUs (AMD EPYC, Intel Xeon).", "r²SCAN relaxation, 128 runs (168 atoms): 374 to 7,427 s each on 16 vCPUs (AMD EPYC, Intel Xeon).", "HSE06 single point, 3 runs (168 atoms): 549 to 1,929 s each on 16 vCPUs (AMD EPYC, Intel Xeon)."]}